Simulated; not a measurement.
{"formula": "Sr2CuO2Br2", "space_group": "I4/mmm", "property": "magnetic ground state among collinear orders", "method": {"name": "r²SCAN+U+rVV10 (U = 3 eV on Cu)", "program": "dft", "known_error": "It can choose the wrong order, or give one to a crystal that really has none, and on three antiferromagnets of divalent Cu in our tests, r²SCAN with a U made the strongest coupling 1.3 to 1.9 times the measured one. Its competing phases and elements may have used one too. Put on one zero, their energies agreed within 0.13 meV per atom in nine of ten, but about one magnetic run in fifty ended in another state."}, "notes": ["The moments are spins alone, and a site's is that within a sphere whose radius is about 0.4 of its atom's shortest bond.", "In our tests on ten oxides and oxychlorides of divalent Cu, the gap in r²SCAN with a U missed measured ones by 0.4 eV on average, and was from 1.0 too narrow to 0.4 too wide."], "caution": "Some of these results are doubtful; see the notes after them.", "values": {"magnetic_order": "antiferromagnetic", "kind_of_order_is_decided_in_this_method": true, "net_moment_μB_per_formula_unit": 0.0, "site_moments_μB": {"Cu": [0.58, -0.58]}, "list_of_orders": [{"order": "the ground state's order (spins opposed in all of the Cu–Cu pairs at 3.99 Å and half at 8.98 Å)", "energy_meV_per_magnetic_atom": -163}, {"order": "spins opposed in half of the Cu–Cu pairs at 3.99 Å and half at 8.98 Å", "energy_meV_per_magnetic_atom": -75}, {"order": "spins opposed in none of the Cu–Cu pairs at 3.99 Å and all at 8.98 Å", "energy_meV_per_magnetic_atom": 0.0}, {"order": "parallel spins", "energy_meV_per_magnetic_atom": 0}]}, "structure": {"cell": {"a": 3.983, "c": 17.118}, "sites": [["Sr", "4e", 0, 0, 0.4031], ["Cu", "2a", 0, 0, 0], ["O", "4c", 0, 0.5, 0], ["Br", "4e", 0, 0, 0.1778]], "relaxed_in": "r²SCAN+U+rVV10 (U = 3 eV on Cu)", "starting_structure": "a calculated one from the Materials Project"}, "ground_state": {"method": "r²SCAN+U+rVV10", "program": "dft", "energy_above_hull_meV_per_atom": 0}, "notes_on_the_results": {"notes": ["By their coarse meshes of k-points, the list's energies can be several meV off.", "Spins are opposed in all of the Cu–Cu pairs at 3.98 Å and in none at 5.63 Å. The spins form alternating (110) layers, 2.8 Å apart. The pairs that O bridges at over 140° are Cu–O–Cu at 3.98 Å (180°), all opposed.", "This is the lowest state found from nine collinear starts. The list's distances and energies, per Cu, are from rougher runs with fewer k-points, on the structure relaxed from parallel spins. With the two compared states relaxed and with the full k-points, this state lies 165 meV per Cu below parallel spins. The list leaves out the state without moments, which lies at +52. In the list, the states at 0.0 and 0 are metals.", "The electrons with a U may settle in several states, and this is the lowest that a search found in this cell."]}}